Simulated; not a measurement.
{"series": "added Br (1 for each (1×1) cell), on bare (110) faces of the class: compound semiconductor", "what_changes": "the material, and with it the slab's cell and thickness", "about": "These values are gathered from the members' own records, and the series may have further members that aren't given here. A pair of members is compared in the methods that have both. The methods disagree on it if two put it in opposite orders, each by more than any stated margin, and it's otherwise too close to tell if one is within that margin. Signs are counted likewise. A percentage is null where the mean size is within the margin. Agreement between methods doesn't show that they're right.", "quantities": [{"quantity": "the mean energy of 1/2 Br₂(g) → Br(surface), in eV", "methods_and_checks": ["r²SCAN+rVV10, on the lowest structures that a search on learned potentials and DFT's relaxations found. A mean or a change counts from the starting surface. RPBE, rev-vdW-DF2 and HSE06 are single points on the r²SCAN+rVV10 structures and lattice, and of those only rev-vdW-DF2 has dispersion. The cell keeps the untreated lattice, so a modified layer can be strained. Energies have no zero-point, thermal or spin–orbit terms, and none is a barrier. Against measurements, r²SCAN+rVV10 overbound atoms on metals by a mean 12% of their bonds (28% for halogens), where RPBE erred by 5%, and its shifts of levels were off by 38%. Both missed our marks. No binding energy was checked on a semiconductor."], "members": [{"member": "bare GaAs(110), at 4.4 per nm²", "note": "Back bonds broken in the cell: 5. Added atoms that lie beneath a neighbour: 0. Atoms other than H, N, O, S and halogens that lie over 1.2 Å from the starting places that they best match: 2 As (up to 3.7 Å) and 1 Ga (up to 3.7 Å; 1 lifted by over 1.5 Å, and at most 1.9). New bonds among the surface's own atoms: 3 As–As and 1 As–Ga.", "r²SCAN+rVV10": -1.72, "RPBE": -1.2, "rev-vdW-DF2": -1.55, "HSE06": -1.46}, {"member": "bare InP(110), at 4.1 per nm²", "note": "Back bonds broken in the cell: 10. Added atoms that lie beneath a neighbour: 0. Atoms other than H, N, O, S and halogens that lie over 1.2 Å from the starting places that they best match: 3 In (up to 3.8 Å) and 3 P (up to 6.1 Å). New bonds among the surface's own atoms: 2 In–In, 2 In–P and 5 P–P.", "r²SCAN+rVV10": -1.85, "RPBE": -1.33, "rev-vdW-DF2": -1.69, "HSE06": -1.57}], "agreement": {"margin": 0.03, "all methods": {"on_each_member's_sign": {"agree": 2, "disagree": 0}, "on_each_pair's_order": {"agree": 1, "disagree": 0}}, "RPBE against r²SCAN+rVV10": {"on_each_member's_sign": {"agree": 2, "disagree": 0}, "on_each_pair's_order": {"agree": 1, "disagree": 0}, "mean_difference": 0.52, "mean_absolute_difference_as_percent_of_the_mean_size": 29.1, "mean_absolute_difference_in_changes_between_members_as_percent_of_their_mean_size": 0.0}, "rev-vdW-DF2 against r²SCAN+rVV10": {"on_each_member's_sign": {"agree": 2, "disagree": 0}, "on_each_pair's_order": {"agree": 1, "disagree": 0}, "mean_difference": 0.165, "mean_absolute_difference_as_percent_of_the_mean_size": 9.2, "mean_absolute_difference_in_changes_between_members_as_percent_of_their_mean_size": 7.7}, "HSE06 against r²SCAN+rVV10": {"on_each_member's_sign": {"agree": 2, "disagree": 0}, "on_each_pair's_order": {"agree": 1, "disagree": 0}, "mean_difference": 0.27, "mean_absolute_difference_as_percent_of_the_mean_size": 15.1, "mean_absolute_difference_in_changes_between_members_as_percent_of_their_mean_size": 15.4}}}, {"quantity": "the rise of the vacuum level over the slab's inside, in eV", "methods_and_checks": ["r²SCAN+rVV10, on the lowest structures that a search on learned potentials and DFT's relaxations found. A mean or a change counts from the starting surface. RPBE, rev-vdW-DF2 and HSE06 are single points on the r²SCAN+rVV10 structures and lattice, and of those only rev-vdW-DF2 has dispersion. The cell keeps the untreated lattice, so a modified layer can be strained. Energies have no zero-point, thermal or spin–orbit terms, and none is a barrier. Against measurements, r²SCAN+rVV10 overbound atoms on metals by a mean 12% of their bonds (28% for halogens), where RPBE erred by 5%, and its shifts of levels were off by 38%. Both missed our marks. No binding energy was checked on a semiconductor. A rebuilt layer's shift of levels depends on the structure that its search ended in, which all the methods share. In 76 such layers a second search moved it by a mean 22% (0.24 eV) in r²SCAN+rVV10, and by up to 2 eV, with a change of sign. It moved 78 plain overlayers' shifts by a mean 4%, and seven of those by 0.05 to 0.5 eV."], "members": [{"member": "bare GaAs(110), at 4.4 per nm²", "r²SCAN+rVV10": 0.93, "RPBE": 0.93, "rev-vdW-DF2": 0.9, "HSE06": 0.99}, {"member": "bare InP(110), at 4.1 per nm²", "r²SCAN+rVV10": 0.79, "RPBE": 0.79, "rev-vdW-DF2": 0.78, "HSE06": 0.85}], "agreement": {"margin": 0.03, "all methods": {"on_each_member's_sign": {"agree": 2, "disagree": 0}, "on_each_pair's_order": {"agree": 1, "disagree": 0}}, "RPBE against r²SCAN+rVV10": {"on_each_member's_sign": {"agree": 2, "disagree": 0}, "on_each_pair's_order": {"agree": 1, "disagree": 0}, "mean_difference": 0.0, "mean_absolute_difference_as_percent_of_the_mean_size": 0.0, "mean_absolute_difference_in_changes_between_members_as_percent_of_their_mean_size": 0.0}, "rev-vdW-DF2 against r²SCAN+rVV10": {"on_each_member's_sign": {"agree": 2, "disagree": 0}, "on_each_pair's_order": {"agree": 1, "disagree": 0}, "mean_difference": -0.02, "mean_absolute_difference_as_percent_of_the_mean_size": 2.3, "mean_absolute_difference_in_changes_between_members_as_percent_of_their_mean_size": 14.3}, "HSE06 against r²SCAN+rVV10": {"on_each_member's_sign": {"agree": 2, "disagree": 0}, "on_each_pair's_order": {"agree": 1, "disagree": 0}, "mean_difference": 0.06, "mean_absolute_difference_as_percent_of_the_mean_size": 7.0, "mean_absolute_difference_in_changes_between_members_as_percent_of_their_mean_size": 0.0}}}]}